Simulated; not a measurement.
{"formula": "Ti6C3O2N", "space_group": "C2/m", "property": "plasma frequency and Fermi velocity", "method": {"name": "r²SCAN", "program": "The DFT code and BoltzTraP2 26.3.1", "known_error": "In our tests on 28 metals, its plasma frequencies missed the measured ones by 13% in the median and were mostly too high, most of all in the magnets Fe and FeSn, at 1.7 and 2.6 times the measured."}, "notes": ["BoltzTraP2 interpolated the bands from 3757 irreducible k-points. The sums over the Fermi surface are at 300 K, without spin–orbit coupling. The plasma frequency is Drude's, unscreened. All electrons are taken to have one mean free path λ, which isn't calculated. Correlations that make electrons heavier are left out."], "values": {"plasma_frequency_eV": 4.29, "rms_fermi_velocity_1e5_m_per_s": 4.8, "resistivity_times_mean_free_path_1e-16_ohm_m2": 13.6, "lowest_plasma_frequency_eV": 3.15, "highest_plasma_frequency_eV": 4.88, "resistivity_times_mean_free_path_along_best_axis_1e-16_ohm_m2": 11.0, "resistivity_times_mean_free_path_along_worst_axis_1e-16_ohm_m2": 22.3}, "structure": {"cell": {"a": 5.243, "b": 9.084, "c": 5.297, "beta": 109.3}, "sites": [["Ti", "4i", 0.2666, 0, 0.7597], ["Ti", "8j", 0.2503, 0.1611, 0.2329], ["C", "2a", 0, 0, 0], ["C", "4g", 0, 0.3325, 0], ["O", "4h", 0, 0.1663, 0.5], ["N", "2d", 0, 0.5, 0.5]], "relaxed_in": "r²SCAN", "starting_structure": "a calculated one from the Alexandria database"}, "ground_state": {"method": "r²SCAN", "program": "dft", "energy_above_hull_meV_per_atom": 0, "magnetic_order": "none"}, "notes_on_the_results": {"notes": ["The plasma frequency is 4.88 eV along b, 4.64 at 13° from the normal to the bc plane and 3.15 at 13° from c, with a root mean square of 4.29. On their own k-mesh, these sums have 0.30 states per eV and atom at the Fermi level.", "The resistivity times λ is 11.0 × 10⁻¹⁶ Ω m² along b, 11.7 at 14° from the normal to the bc plane and 22.3 at 14° from c, with a harmonic mean of 13.6."]}, "run_times": {"this_property": ["r²SCAN single point with band energies, 8 runs (12 atoms, 448 k-points): from 7 s (bands at 183 k-points) to 27 s (bands at 1,878 k-points) on 16 vCPUs, summing to 2.3 min.", "BoltzTraP2, band interpolation and Boltzmann transport, 3 runs (12 atoms, 5 bands): from 6 s (183 irreducible k-points) to 11 s (1,241 irreducible k-points) on 4 vCPUs (AMD EPYC), summing to 24 s.", "BoltzTraP2, band interpolation and Boltzmann transport (12 atoms, 5 bands, 3,757 irreducible k-points): 37 s on 32 vCPUs (AMD EPYC).", "Together these used 58 vCPU-minutes."]}}